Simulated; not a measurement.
{"formula": "BaCaAuBi", "space_group": "F-43m", "property": "second-order optical susceptibility", "method": {"name": "r²SCAN perturbation theory to third order, for the electrons at low frequency with the ions held, on the structure from r²SCAN+rVV10", "program": "The DFT code, with our own scripts for the figures over directions", "known_error": "In our tests on CdTe, ZnGeP₂, GaAs and ZnO, whose gaps in r²SCAN are under 1.5 eV, the largest entries were 1.2, 1.2, 1.35 and 3.2 times those measured with infrared light (ZnO's by Zu et al., arXiv:2304.14532), and a smaller entry was far rougher."}, "notes": ["The response has local fields but no excitons, and keeps r²SCAN's own gap, which is about 0.9 eV on its k-mesh, though a mesh can miss the band edges.", "d is half of χ⁽²⁾, in Voigt's notation with x, y and z along a, b and c. Symmetry, and Kleinman's at low frequency, gives the entries that aren't listed, and all change sign in the inverted crystal.", "A powder's d is Kurtz and Perry's root mean square over orientations, which ignores phase matching. The largest d is a size, without its sign.", "A direction in square brackets is a lattice vector's.", "If spin–orbit coupling, which this response leaves out, makes the real gap narrower than r²SCAN's is without it, the electrons' response is probably larger, and if it closes or inverts the gap these values don't hold.", "The tests that give the known error had no compound of Bi.", "The remaining notes are on the crystal's structure and ground state.", "Without spin–orbit coupling, the gap in r²SCAN+rVV10 of a compound of Pb, Bi or Po can be far wider than the real one, as it is in PbTe and Bi₂Te₃.", "With spin–orbit coupling a gap in r²SCAN+rVV10 is usually too narrow, so it needn't be nearer the real one than the gap without."], "structure": {"cell": {"a": 7.942}, "sites": [["Ba", "4a", 0, 0, 0], ["Ca", "4b", 0.5, 0.5, 0.5], ["Au", "4c", 0.25, 0.25, 0.25], ["Bi", "4d", 0.75, 0.75, 0.75]], "relaxed_in": "r²SCAN+rVV10", "starting_structure": "a calculated one from the Alexandria database"}, "values": {"powder_d_pm_per_V": 89.9, "largest_d_with_pump_and_harmonic_polarised_alike_pm_per_V": 123, "light_polarised_for_that_d": "along [111]", "d_pm_per_V": {"d14": -106}, "refractive_index": 4.72, "miller_ratio_pm_per_V": 0.009}, "ground_state": {"method": "r²SCAN+rVV10", "program": "dft", "energy_above_hull_meV_per_atom": 84, "magnetic_order": "none"}, "notes_on_the_results": {"notes": ["Miller's ratio is the powder's d over the cube of the mean linear susceptibility. The run bounds its own numerical error at 0.36 pm/V in an entry of d."]}, "run_times": {"this_property": ["r²SCAN DFPT Raman tensors and χ⁽²⁾ with their ground state (4 atoms, 4×4×4 k-mesh, 9×9×9 k-mesh for the density and further k-points of its own for the field's response): 9.1 min on 16 vCPUs (Intel Xeon)."]}}